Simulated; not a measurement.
{"material": "amorphous SiO₂/largely crystalline HfO₂ with an oxide layer of Po", "family": "dipole layers between amorphous silica and largely crystalline hafnia", "design": {"dopant": "Po", "codopant": null, "share": 50}, "added_cations_1e14_per_cm2": {"Po": 7.26}, "method": "Learned potentials made this structure. NEP89 quenched the two films, and PET-MAD relaxed them, and then, with every mass set to 25 u, melted the middle of the stack at 5000 K, held it at 3200 K for 4.5 ps, cooled it to 1400 K in 9 ps and then to 100 K, and relaxed it. r²SCAN at 500 eV (PAW, Γ point, dipole correction) then relaxed it for up to 12 steps, towards 0.12 eV/Å. Atoms tagged 0 stayed where the potentials put them, and those tagged 2 moved as one body. The undoped stacks' and crystalline oxides' values were calculated beforehand in the DFT code, with the same PAW files. A threshold shift is the vacuum step of a blank, which is the same stack with a layer of HfO₂, less this stack's.", "check_against_measurements": "This method missed its check: for six elements, differences between mean shifts were 0.32 V off, where 0.25 was allowed and predicting no change gives 0.44. That supports a large change's direction, and not its size. The other quantities are unchecked. No measured shift was compared for Po.", "limits": "There is no silicon channel, gate metal or fixed charge, and the layer was put at the interface by hand. The potentials have no explicit long-range electrostatics. PET-MAD's energies favour large dipoles more than r²SCAN's do, so it probably exaggerates differences between layers. The slab's free faces can set its gap. The melt's height is fixed by an assumed volume for each oxide, which the added thickness mostly repeats.", "note": "This is one small glass. Its step scatters from glass to glass by 0.6 to 1.2 V, depending on the layer, so only the mean of many is a prediction. A state's shares are as the DFT code divides it among the atoms, and another division would give other shares.", "zero_of_the_shifts": "The blank only adds HfO₂ to HfO₂, which should shift nothing, yet its vacuum step lies 0.26 ± 0.05 V from that of the stack with no layer, for an unknown cause. So the zero of these shifts is unsure by about that much, and those from the blank were mostly more negative than the measured ones.", "threshold_shift_of_all_cells_V": {"mean": -0.785, "standard_error": 0.059, "cells": 126, "mean_from_the_stack_with_no_layer": -0.517}, "r2SCAN": {"vacuum_step_hafnia_less_silica_eV": -1.516, "slab_gap_eV": 3.467, "highest_filled_state_shares": {"Si": 0.0, "O": 0.85, "Hf": 0.04, "Po": 0.1}, "lowest_empty_state_shares": {"Si": 0.03, "O": 0.47, "Hf": 0.03, "Po": 0.47}, "threshold_shift_V": -0.279, "largest_force_left_eV_per_angstrom": 0.29, "dopants": {"Po": {"effective_coordination_number": 3.84, "oxygen_bond_angstrom": 2.08, "share_of_its_oxygens_on_Si": 0.21, "share_of_its_oxygens_on_Hf": 0.75}}, "Si_O_Si_bridges": 43, "oxygens_on_one_Si": 10, "O_O_bonds": 0}, "structure_from_the_learned_potentials": {"cell_angstrom": [10.5, 10.5, 30.0], "elements": "Si O O Si O O Si O O O O O O O O O O O Si Si O Si O O O O Si Si O O Si O O Si Si O Si O Si Si O O O O Si Si O O O O O O O Si Si O O O Si Si Si O O Si O O O Si O O O Si O O O O Hf O O O O Hf O O O O Hf O O O O O O Hf O Hf O O Hf O O O O Hf Hf Hf Hf Hf O Hf Hf Hf Hf O Hf Hf Hf O Hf O O O O Hf O Hf O O O O O O O O O O Hf O O Hf O Hf O O O O Po O O Po O O O Po Po Po O O O O Po O Po O Po O O O", "tags": "001001101000110110010000100110111011001001111000011011011100100101110101111211211112112222121222212212221121211121221122111221112212122211222112111111111111111111111111", "positions_angstrom": [[9.808, 4.388, 6.283], [6.827, 3.411, 8.077], [9.829, 6.923, 12.255], [0.954, 9.727, 6.73], [6.502, 7.398, 5.734], [4.592, 6.849, 10.388], [2.966, 4.467, 9.42], [2.878, 5.903, 8.639], [8.427, 7.57, 10.081], [0.759, 0.532, 5.745], [5.803, 4.938, 6.286], [9.678, 7.114, 7.738], [5.492, 9.942, 14.579], [0.205, 0.497, 14.824], [9.866, 4.404, 7.898], [2.881, 8.352, 9.234], [0.78, 1.229, 11.17], [4.779, 7.23, 7.572], [6.358, 0.833, 6.718], [9.728, 1.529, 10.823], [8.28, 4.0, 5.889], [10.03, 7.358, 6.175], [0.396, 3.266, 5.79], [7.738, 0.859, 7.617], [6.208, 4.538, 10.582], [0.888, 8.255, 6.049], [6.811, 3.658, 6.48], [9.492, 8.113, 11.189], [2.439, 9.755, 11.383], [4.859, 0.7, 7.434], [0.024, 4.078, 9.328], [2.149, 7.123, 11.416], [6.302, 0.238, 12.074], [3.263, 0.778, 7.869], [5.876, 3.419, 9.43], [3.149, 4.745, 11.02], [3.914, 7.117, 8.915], [10.159, 9.804, 7.752], [6.95, 1.66, 11.666], [6.037, 6.415, 6.93], [4.265, 3.652, 8.896], [0.279, 4.576, 13.094], [6.322, 2.009, 10.177], [1.589, 3.669, 9.159], [3.515, 6.253, 11.533], [0.844, 1.93, 6.595], [7.196, 6.24, 8.088], [6.655, 10.052, 5.737], [10.175, 5.834, 5.608], [3.233, 1.705, 11.957], [10.49, 5.301, 10.396], [2.39, 1.992, 7.158], [0.325, 8.604, 10.397], [2.359, 0.806, 10.943], [7.415, 8.677, 6.132], [0.439, 5.823, 16.074], [9.668, 2.942, 10.071], [3.018, 0.956, 9.469], [9.21, 0.554, 8.264], [8.287, 7.394, 8.506], [10.104, 1.414, 16.08], [6.299, 2.237, 5.874], [8.869, 8.301, 5.487], [1.936, 8.453, 10.56], [10.222, 1.77, 7.795], [8.431, 4.726, 11.938], [8.578, 1.582, 11.94], [6.849, 4.449, 12.118], [7.6, 8.695, 7.774], [9.123, 0.393, 9.835], [2.43, 9.941, 7.398], [9.931, 5.317, 11.933], [8.636, 3.902, 16.83], [7.191, 6.128, 18.288], [9.314, 8.175, 19.276], [6.196, 9.002, 24.502], [4.516, 1.936, 20.371], [6.099, 5.516, 20.84], [2.698, 9.005, 24.503], [5.951, 5.281, 16.327], [9.789, 0.254, 20.849], [4.713, 5.425, 14.582], [3.924, 6.386, 13.04], [4.442, 6.6, 22.499], [8.545, 1.035, 16.241], [3.981, 5.959, 18.316], [4.441, 2.602, 24.075], [9.694, 6.563, 24.46], [0.944, 9.324, 22.69], [2.694, 3.75, 24.513], [6.575, 2.911, 12.601], [6.192, 1.309, 24.446], [9.842, 8.837, 16.562], [2.695, 10.439, 22.97], [0.937, 1.354, 22.49], [6.196, 10.44, 22.973], [4.44, 1.349, 22.49], [5.341, 7.953, 19.421], [9.696, 10.444, 22.976], [9.696, 9.007, 24.508], [9.572, 5.476, 20.715], [4.445, 9.322, 22.684], [7.945, 1.353, 22.494], [4.446, 7.856, 24.08], [1.172, 1.119, 20.154], [8.345, 1.757, 20.397], [0.942, 2.602, 24.08], [2.153, 5.629, 17.268], [6.189, 3.75, 24.503], [4.295, 6.389, 20.272], [5.522, 7.247, 17.396], [1.058, 4.311, 20.007], [7.947, 7.856, 24.081], [6.678, 8.895, 17.063], [6.193, 5.19, 22.979], [2.693, 5.191, 22.986], [3.826, 9.533, 19.265], [8.782, 9.226, 12.106], [0.945, 7.858, 24.085], [9.692, 1.311, 24.451], [5.991, 2.272, 16.436], [3.023, 0.981, 18.721], [0.147, 2.856, 15.481], [9.694, 5.193, 22.986], [7.948, 6.602, 22.498], [6.723, 0.116, 16.125], [2.326, 2.735, 20.511], [5.251, 0.138, 20.116], [7.945, 4.076, 22.693], [7.948, 9.325, 22.688], [2.67, 5.278, 20.894], [2.695, 6.563, 24.456], [6.475, 2.486, 20.53], [2.69, 1.308, 24.441], [0.944, 4.077, 22.698], [6.198, 6.56, 24.451], [3.762, 9.269, 15.581], [4.676, 3.048, 18.648], [4.44, 4.073, 22.688], [7.943, 2.604, 24.08], [9.692, 3.753, 24.512], [9.56, 9.908, 18.209], [1.65, 3.984, 18.157], [0.94, 6.604, 22.502], [2.94, 7.994, 20.308], [4.234, 3.488, 13.934], [3.817, 2.062, 17.051], [0.24, 1.011, 17.535], [0.998, 9.605, 19.081], [2.569, 2.459, 13.754], [3.651, 8.507, 17.457], [8.08, 0.623, 18.84], [4.744, 7.412, 15.442], [0.788, 7.877, 20.277], [7.871, 6.707, 20.145], [9.678, 4.633, 15.126], [1.938, 8.704, 15.05], [4.701, 0.188, 16.948], [10.139, 2.749, 20.088], [6.335, 5.382, 13.298], [6.77, 3.902, 17.611], [3.144, 4.946, 15.773], [6.828, 9.07, 13.095], [3.129, 0.871, 14.906], [10.448, 8.998, 14.682], [1.069, 6.331, 18.994], [7.983, 9.67, 14.597], [2.697, 0.053, 20.926]]}, "structure_after_r2SCAN": {"cell_angstrom": [10.5, 10.5, 30.0], "elements": "Si O O Si O O Si O O O O O O O O O O O Si Si O Si O O O O Si Si O O Si O O Si Si O Si O Si Si O O O O Si Si O O O O O O O Si Si O O O Si Si Si O O Si O O O Si O O O Si O O O O Hf O O O O Hf O O O O Hf O O O O O O Hf O Hf O O Hf O O O O Hf Hf Hf Hf Hf O Hf Hf Hf Hf O Hf Hf Hf O Hf O O O O Hf O Hf O O O O O O O O O O Hf O O Hf O Hf O O O O Po O O Po O O O Po Po Po O O O O Po O Po O Po O O O", "tags": "001001101000110110010000100110111011001001111000011011011100100101110101111211211112112222121222212212221121211121221122111221112212122211222112111111111111111111111111", "positions_angstrom": [[9.808, 4.388, 6.283], [6.827, 3.411, 8.077], [9.83, 6.943, 12.245], [0.954, 9.727, 6.73], [6.502, 7.398, 5.734], [4.607, 6.858, 10.372], [2.976, 4.477, 9.433], [2.878, 5.903, 8.639], [8.436, 7.594, 10.081], [0.759, 0.532, 5.745], [5.803, 4.938, 6.286], [9.678, 7.114, 7.738], [5.666, 10.257, 14.568], [0.453, 0.818, 15.005], [9.866, 4.404, 7.898], [2.893, 8.361, 9.233], [0.796, 1.242, 11.195], [4.779, 7.23, 7.572], [6.358, 0.833, 6.718], [9.744, 1.543, 10.824], [8.28, 4.0, 5.889], [10.03, 7.358, 6.175], [0.396, 3.266, 5.79], [7.738, 0.859, 7.617], [6.234, 4.564, 10.56], [0.888, 8.255, 6.049], [6.811, 3.658, 6.48], [9.504, 8.145, 11.187], [2.456, 9.772, 11.389], [4.859, 0.7, 7.434], [0.039, 4.09, 9.318], [2.146, 7.134, 11.394], [6.35, 0.249, 12.001], [3.263, 0.778, 7.869], [5.88, 3.439, 9.421], [3.171, 4.776, 11.038], [3.914, 7.117, 8.915], [10.159, 9.804, 7.752], [6.962, 1.701, 11.644], [6.037, 6.415, 6.93], [4.265, 3.652, 8.896], [0.349, 4.629, 13.034], [6.32, 2.035, 10.165], [1.604, 3.671, 9.183], [3.532, 6.303, 11.522], [0.844, 1.93, 6.595], [7.196, 6.24, 8.088], [6.655, 10.052, 5.737], [10.175, 5.834, 5.608], [3.258, 1.744, 11.938], [10.493, 5.341, 10.348], [2.39, 1.992, 7.158], [0.337, 8.628, 10.388], [2.375, 0.825, 10.944], [7.415, 8.677, 6.132], [0.568, 6.198, 15.815], [9.697, 2.958, 10.078], [3.021, 0.957, 9.468], [9.21, 0.554, 8.264], [8.287, 7.394, 8.506], [10.29, 1.792, 16.18], [6.299, 2.237, 5.874], [8.869, 8.301, 5.487], [1.942, 8.476, 10.551], [10.222, 1.77, 7.795], [8.474, 4.724, 11.936], [8.59, 1.619, 11.936], [6.881, 4.485, 12.09], [7.6, 8.695, 7.774], [9.135, 0.41, 9.838], [2.43, 9.941, 7.398], [9.962, 5.35, 11.89], [8.766, 4.365, 16.801], [7.281, 6.498, 18.157], [9.266, 8.58, 19.348], [6.165, 9.387, 24.316], [4.536, 2.36, 20.224], [6.086, 5.848, 20.669], [2.667, 9.39, 24.318], [6.064, 5.639, 16.228], [9.769, 0.623, 20.561], [4.791, 5.636, 14.537], [3.964, 6.555, 13.006], [4.412, 6.984, 22.313], [8.727, 1.436, 16.229], [4.03, 6.389, 18.143], [4.41, 2.986, 23.89], [9.663, 6.948, 24.274], [0.914, 9.709, 22.504], [2.664, 4.135, 24.327], [6.59, 2.953, 12.586], [6.161, 1.694, 24.26], [9.952, 9.197, 16.66], [2.664, 10.824, 22.784], [0.906, 1.738, 22.305], [6.166, 10.825, 22.788], [4.41, 1.734, 22.304], [5.463, 8.297, 19.37], [9.665, 10.828, 22.79], [9.665, 9.392, 24.322], [9.591, 5.86, 20.564], [4.415, 9.707, 22.498], [7.914, 1.738, 22.308], [4.415, 8.24, 23.894], [1.193, 1.502, 19.864], [8.319, 2.174, 20.234], [0.911, 2.986, 23.894], [2.202, 5.966, 17.124], [6.158, 4.135, 24.317], [4.315, 6.731, 20.116], [5.643, 7.63, 17.291], [1.024, 4.692, 19.85], [7.916, 8.241, 23.895], [6.895, 9.249, 17.021], [6.162, 5.575, 22.793], [2.662, 5.576, 22.8], [3.985, 9.92, 19.26], [8.843, 9.275, 12.111], [0.914, 8.242, 23.899], [9.662, 1.696, 24.265], [6.156, 2.732, 16.296], [3.239, 1.351, 18.587], [0.34, 3.216, 15.554], [9.664, 5.578, 22.801], [7.917, 6.986, 22.312], [6.908, 0.49, 16.105], [2.322, 3.109, 20.306], [5.364, 0.532, 20.185], [7.914, 4.46, 22.507], [7.918, 9.709, 22.502], [2.644, 5.677, 20.71], [2.664, 6.947, 24.271], [6.484, 2.951, 20.374], [2.66, 1.693, 24.255], [0.913, 4.462, 22.512], [6.167, 6.945, 24.265], [3.903, 9.654, 15.529], [4.761, 3.487, 18.497], [4.409, 4.458, 22.502], [7.912, 2.989, 23.894], [9.661, 4.137, 24.327], [9.504, 10.271, 18.296], [1.646, 4.356, 18.008], [0.91, 6.989, 22.317], [3.008, 8.366, 20.178], [4.25, 3.722, 13.804], [4.02, 2.459, 16.893], [0.306, 1.462, 17.707], [1.016, 9.933, 18.961], [2.62, 2.664, 13.625], [3.887, 8.98, 17.411], [7.975, 1.046, 18.678], [4.848, 7.745, 15.361], [0.894, 8.223, 20.139], [7.875, 7.089, 20.045], [9.798, 4.902, 15.044], [2.062, 8.987, 15.159], [4.939, 0.625, 16.844], [10.114, 3.151, 19.947], [6.387, 5.467, 13.245], [6.885, 4.318, 17.53], [3.278, 5.101, 15.762], [6.967, 9.253, 13.184], [3.241, 1.18, 14.868], [10.601, 9.345, 14.816], [1.084, 6.732, 18.798], [8.16, 10.067, 14.544], [2.685, 0.422, 20.735]]}, "run_times": ["melt and quench of 2 cells with the learned potential PET-MAD, 64 runs (168 atoms): 2,073 to 5,626 s each on 4 vCPUs (AMD EPYC, Intel Xeon).", "r²SCAN relaxation, 128 runs (168 atoms): 518 to 2,267 s each on 16 vCPUs (AMD EPYC, Intel Xeon).", "HSE06 single point, 4 runs (168 atoms): 678 to 897 s each on 16 vCPUs (AMD EPYC)."]}